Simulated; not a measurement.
{"material": "amorphous SiO₂/largely crystalline HfO₂ with an oxide layer of 75% Zr and 25% Na", "family": "dipole layers between amorphous silica and largely crystalline hafnia", "design": {"dopant": "Zr", "codopant": "Na", "share": 25}, "added_cations_1e14_per_cm2": {"Na": 1.81, "Zr": 5.44}, "method": "Learned potentials made this structure. NEP89 quenched the two films, and PET-MAD relaxed them, and then, with every mass set to 25 u, melted the middle of the stack at 5000 K, held it at 3200 K for 4.5 ps, cooled it to 1400 K in 9 ps and then to 100 K, and relaxed it. r²SCAN at 500 eV (PAW, Γ point, dipole correction) then relaxed it for up to 12 steps, towards 0.12 eV/Å. Atoms tagged 0 stayed where the potentials put them, and those tagged 2 moved as one body. The undoped stacks' and crystalline oxides' values were calculated beforehand in the DFT code, with the same PAW files. A threshold shift is the vacuum step of a blank, which is the same stack with a layer of HfO₂, less this stack's.", "check_against_measurements": "This method missed its check: for six elements, differences between mean shifts were 0.32 V off, where 0.25 was allowed and predicting no change gives 0.44. That supports a large change's direction, and not its size. The other quantities are unchecked. No measured shift was compared for Na. No measured shift was compared for Zr.", "limits": "There is no silicon channel, gate metal or fixed charge, and the layer was put at the interface by hand. The potentials have no explicit long-range electrostatics. PET-MAD's energies favour large dipoles more than r²SCAN's do, so it probably exaggerates differences between layers. The slab's free faces can set its gap. The melt's height is fixed by an assumed volume for each oxide, which the added thickness mostly repeats.", "note": "This is one small glass. Its step scatters from glass to glass by 0.6 to 1.2 V, depending on the layer, so only the mean of many is a prediction. A state's shares are as the DFT code divides it among the atoms, and another division would give other shares.", "zero_of_the_shifts": "The blank only adds HfO₂ to HfO₂, which should shift nothing, yet its vacuum step lies 0.26 ± 0.05 V from that of the stack with no layer, for an unknown cause. So the zero of these shifts is unsure by about that much, and those from the blank were mostly more negative than the measured ones.", "threshold_shift_of_all_cells_V": {"mean": -0.462, "standard_error": 0.076, "cells": 128, "mean_from_the_stack_with_no_layer": -0.198}, "r2SCAN": {"vacuum_step_hafnia_less_silica_eV": -1.196, "slab_gap_eV": 4.349, "highest_filled_state_shares": {"Si": 0.04, "O": 0.95, "Hf": 0.01, "Zr": 0.0, "Na": 0.0}, "lowest_empty_state_shares": {"Si": 0.0, "O": 0.36, "Hf": 0.15, "Zr": 0.48, "Na": 0.01}, "threshold_shift_V": -0.223, "largest_force_left_eV_per_angstrom": 0.118, "dopants": {"Na": {"effective_coordination_number": 4.61, "oxygen_bond_angstrom": 2.486, "share_of_its_oxygens_on_Si": 0.7, "share_of_its_oxygens_on_Hf": 0.1}, "Zr": {"effective_coordination_number": 5.15, "oxygen_bond_angstrom": 2.078, "share_of_its_oxygens_on_Si": 0.16, "share_of_its_oxygens_on_Hf": 0.72}}, "Si_O_Si_bridges": 46, "oxygens_on_one_Si": 5, "O_O_bonds": 0}, "structure_from_the_learned_potentials": {"cell_angstrom": [10.5, 10.5, 29.0], "elements": "Si O O Si Si Si Si O O Si Si O Si O O O O O O Si O O Si O O O O Si O Si O Si O O O O O O Si O O O Si O Si O Si Si O Si O Si Si O O Si O O O O O O O Si O Si O O O O O O O O O Hf Hf Hf O O O Hf O Hf O Hf O Hf Hf Hf O O O Hf O O Hf Hf O O Hf Hf O O O Hf O O Hf O O Hf O O O O O Hf Hf O O Hf O O Hf O O Hf Hf O O O O O O O O O O O Hf O O O Zr Zr O O Zr O O O O Zr Zr O O O O O Na Zr O Na O", "tags": "000110000011010101110110011001011111011101001111100011011110010010101010121212222212222122112112112121211122111211212122112212222111211211211122111111111111111111111", "positions_angstrom": [[0.76, 0.581, 5.895], [4.452, 4.374, 8.061], [8.65, 3.185, 6.784], [3.973, 3.522, 12.03], [9.858, 5.001, 10.446], [4.683, 7.5, 6.594], [5.706, 1.906, 5.988], [0.191, 9.733, 6.602], [2.17, 0.05, 5.242], [8.631, 1.666, 6.195], [6.083, 6.922, 10.526], [4.501, 6.996, 10.274], [9.533, 9.768, 7.744], [0.405, 4.787, 13.811], [4.379, 6.017, 5.982], [0.681, 4.357, 11.196], [1.183, 1.844, 6.82], [1.664, 0.377, 10.922], [8.592, 4.986, 11.427], [8.145, 1.21, 12.144], [5.341, 3.475, 5.723], [5.689, 10.104, 9.315], [7.104, 4.284, 12.084], [3.704, 10.429, 7.498], [3.813, 7.754, 7.95], [4.268, 10.094, 11.499], [10.268, 6.598, 10.25], [9.352, 4.511, 7.388], [2.787, 3.875, 6.084], [1.369, 4.976, 12.549], [4.206, 8.718, 5.604], [6.256, 5.096, 14.89], [10.27, 9.962, 9.186], [7.377, 4.753, 13.679], [7.422, 5.387, 15.996], [6.868, 0.38, 11.56], [7.197, 1.58, 5.445], [6.411, 8.374, 11.246], [3.211, 4.349, 9.108], [6.354, 5.719, 11.52], [8.646, 0.603, 7.437], [3.814, 4.022, 10.516], [1.56, 3.396, 7.032], [2.054, 3.38, 8.577], [3.229, 7.201, 9.328], [2.877, 4.438, 12.858], [0.87, 7.514, 11.012], [3.226, 0.805, 11.071], [2.079, 8.071, 10.068], [7.62, 7.162, 7.743], [9.89, 1.242, 5.202], [4.726, 0.668, 8.528], [5.803, 9.868, 10.935], [3.391, 1.997, 12.141], [8.622, 8.436, 7.74], [0.142, 10.304, 10.732], [7.052, 6.819, 9.225], [3.803, 1.362, 9.649], [5.536, 3.591, 12.35], [9.582, 4.357, 8.984], [0.354, 4.46, 6.753], [0.104, 8.856, 11.545], [4.675, 0.869, 5.268], [4.265, 4.461, 6.437], [9.515, 0.787, 11.328], [3.661, 10.243, 5.872], [2.489, 5.796, 9.094], [8.454, 5.859, 7.159], [1.435, 6.641, 12.287], [5.608, 1.663, 7.605], [7.83, 2.77, 11.938], [6.298, 7.531, 6.856], [2.272, 4.812, 19.623], [6.609, 1.625, 23.796], [4.293, 9.291, 15.407], [5.171, 1.624, 22.27], [9.114, 0.668, 15.489], [10.426, 5.12, 22.266], [6.283, 10.373, 21.983], [9.054, 5.118, 23.734], [3.757, 6.88, 21.791], [10.421, 1.624, 22.267], [0.007, 3.238, 18.218], [5.168, 8.625, 22.276], [3.755, 10.377, 21.788], [7.756, 10.372, 23.368], [9.015, 3.364, 21.783], [3.137, 6.678, 19.807], [7.759, 6.872, 23.368], [7.759, 3.369, 23.366], [4.94, 3.467, 18.037], [2.564, 1.516, 19.903], [3.798, 8.629, 23.748], [9.155, 7.024, 19.548], [9.824, 5.169, 20.065], [9.009, 6.874, 21.783], [6.089, 7.888, 18.797], [8.971, 10.36, 19.692], [1.357, 8.624, 23.795], [7.793, 1.45, 19.695], [2.506, 6.874, 23.373], [9.039, 3.3, 19.602], [6.292, 3.372, 21.975], [2.446, 3.023, 17.758], [10.299, 1.593, 20.17], [3.743, 3.404, 19.638], [1.042, 3.372, 21.975], [6.614, 5.12, 23.796], [3.826, 10.333, 19.606], [7.898, 9.326, 15.609], [9.083, 6.884, 14.615], [2.508, 3.372, 23.369], [6.122, 7.932, 16.742], [4.247, 6.996, 18.158], [1.035, 6.874, 21.982], [4.859, 8.539, 20.261], [1.033, 10.375, 21.982], [1.127, 1.586, 18.554], [2.504, 10.375, 23.372], [9.05, 8.624, 23.738], [9.665, 7.869, 17.665], [6.039, 10.021, 16.317], [3.799, 1.624, 23.744], [3.764, 3.37, 21.787], [4.016, 7.168, 16.166], [6.284, 6.875, 21.984], [1.362, 5.121, 23.795], [10.42, 8.625, 22.268], [5.175, 5.121, 22.271], [8.375, 0.758, 13.672], [7.532, 6.514, 18.552], [2.465, 8.78, 19.563], [9.005, 10.375, 21.781], [4.708, 5.198, 20.21], [5.072, 1.628, 19.984], [6.61, 8.623, 23.798], [5.45, 9.899, 18.264], [1.346, 6.754, 18.597], [1.357, 1.627, 23.797], [10.294, 8.673, 20.129], [6.417, 2.031, 18.257], [10.256, 5.388, 16.544], [3.803, 5.123, 23.74], [9.049, 1.619, 23.741], [1.071, 8.711, 18.028], [1.328, 4.89, 17.668], [5.223, 6.338, 14.763], [2.93, 5.327, 16.373], [2.509, 10.417, 15.657], [5.395, 3.781, 15.149], [7.571, 0.906, 16.93], [7.601, 3.587, 18.363], [7.728, 8.795, 19.634], [3.941, 3.044, 16.228], [9.286, 4.577, 15.026], [10.306, 0.019, 18.119], [2.138, 8.169, 16.291], [0.502, 10.363, 15.406], [2.779, 1.77, 15.186], [5.062, 1.338, 16.6], [8.314, 7.338, 12.542], [8.231, 7.361, 16.277], [2.428, 0.064, 17.694], [0.777, 7.146, 14.663], [9.38, 2.651, 15.446]]}, "structure_after_r2SCAN": {"cell_angstrom": [10.5, 10.5, 29.0], "elements": "Si O O Si Si Si Si O O Si Si O Si O O O O O O Si O O Si O O O O Si O Si O Si O O O O O O Si O O O Si O Si O Si Si O Si O Si Si O O Si O O O O O O O Si O Si O O O O O O O O O Hf Hf Hf O O O Hf O Hf O Hf O Hf Hf Hf O O O Hf O O Hf Hf O O Hf Hf O O O Hf O O Hf O O Hf O O O O O Hf Hf O O Hf O O Hf O O Hf Hf O O O O O O O O O O O Hf O O O Zr Zr O O Zr O O O O Zr Zr O O O O O Na Zr O Na O", "tags": "000110000011010101110110011001011111011101001111100011011110010010101010121212222212222122112112112121211122111211212122112212222111211211211122111111111111111111111", "positions_angstrom": [[0.76, 0.581, 5.895], [4.452, 4.374, 8.061], [8.65, 3.185, 6.784], [4.019, 3.56, 12.031], [9.885, 5.024, 10.435], [4.683, 7.5, 6.594], [5.706, 1.906, 5.988], [0.191, 9.733, 6.602], [2.17, 0.05, 5.242], [8.631, 1.666, 6.195], [6.11, 6.968, 10.544], [4.526, 7.009, 10.284], [9.533, 9.768, 7.744], [0.475, 4.858, 13.808], [4.379, 6.017, 5.982], [0.71, 4.385, 11.186], [1.183, 1.844, 6.82], [1.668, 0.42, 10.947], [8.63, 4.997, 11.421], [8.18, 1.261, 12.197], [5.341, 3.475, 5.723], [5.721, 10.158, 9.343], [7.151, 4.347, 12.135], [3.704, 10.429, 7.498], [3.813, 7.754, 7.95], [4.285, 10.133, 11.506], [10.293, 6.621, 10.231], [9.352, 4.511, 7.388], [2.787, 3.875, 6.084], [1.408, 5.025, 12.524], [4.206, 8.718, 5.604], [6.393, 5.28, 14.932], [10.267, 9.987, 9.187], [7.476, 4.891, 13.703], [7.564, 5.55, 16.04], [6.881, 0.419, 11.65], [7.197, 1.58, 5.445], [6.429, 8.425, 11.25], [3.221, 4.338, 9.115], [6.422, 5.798, 11.559], [8.646, 0.603, 7.437], [3.877, 3.996, 10.495], [1.56, 3.396, 7.032], [2.054, 3.38, 8.577], [3.251, 7.204, 9.338], [2.916, 4.49, 12.818], [0.89, 7.548, 10.992], [3.238, 0.84, 11.071], [2.102, 8.098, 10.046], [7.62, 7.162, 7.743], [9.89, 1.242, 5.202], [4.726, 0.668, 8.528], [5.83, 9.923, 10.964], [3.438, 2.03, 12.143], [8.622, 8.436, 7.74], [0.146, 10.339, 10.731], [7.058, 6.841, 9.229], [3.791, 1.369, 9.634], [5.568, 3.683, 12.394], [9.582, 4.357, 8.984], [0.354, 4.46, 6.753], [0.128, 8.888, 11.531], [4.675, 0.869, 5.268], [4.265, 4.461, 6.437], [9.515, 0.816, 11.332], [3.661, 10.243, 5.872], [2.514, 5.792, 9.131], [8.454, 5.859, 7.159], [1.479, 6.679, 12.252], [5.608, 1.663, 7.605], [7.84, 2.813, 12.003], [6.298, 7.531, 6.856], [2.466, 5.02, 19.71], [6.802, 1.834, 23.869], [4.466, 9.482, 15.49], [5.364, 1.833, 22.343], [9.266, 0.806, 15.542], [10.619, 5.328, 22.339], [6.476, 10.582, 22.056], [9.247, 5.327, 23.807], [3.95, 7.088, 21.864], [10.614, 1.832, 22.34], [0.199, 3.437, 18.298], [5.362, 8.834, 22.349], [3.948, 10.586, 21.861], [7.949, 10.581, 23.441], [9.208, 3.572, 21.856], [3.312, 6.89, 19.892], [7.952, 7.08, 23.441], [7.953, 3.577, 23.439], [5.137, 3.655, 18.113], [2.76, 1.712, 19.973], [3.991, 8.838, 23.821], [9.358, 7.229, 19.599], [10.007, 5.372, 20.13], [9.202, 7.082, 21.857], [6.274, 8.064, 18.871], [9.158, 10.557, 19.768], [1.55, 8.833, 23.868], [7.99, 1.651, 19.765], [2.699, 7.082, 23.446], [9.229, 3.501, 19.673], [6.485, 3.581, 22.048], [2.635, 3.238, 17.855], [10.497, 1.792, 20.244], [3.941, 3.616, 19.713], [1.236, 3.58, 22.048], [6.808, 5.329, 23.869], [4.015, 10.528, 19.674], [8.077, 9.484, 15.704], [9.23, 7.024, 14.678], [2.701, 3.58, 23.442], [6.299, 8.113, 16.823], [4.415, 7.209, 18.238], [1.228, 7.082, 22.055], [5.053, 8.734, 20.334], [1.226, 10.583, 22.055], [1.319, 1.785, 18.634], [2.697, 10.584, 23.445], [9.243, 8.832, 23.812], [9.858, 8.048, 17.709], [6.214, 10.205, 16.39], [3.992, 1.833, 23.817], [3.957, 3.579, 21.86], [4.192, 7.368, 16.248], [6.477, 7.083, 22.058], [1.556, 5.33, 23.868], [10.613, 8.833, 22.341], [5.368, 5.33, 22.344], [8.485, 0.85, 13.726], [7.74, 6.705, 18.612], [2.656, 8.98, 19.632], [9.199, 10.583, 21.854], [4.906, 5.417, 20.273], [5.269, 1.831, 20.058], [6.803, 8.832, 23.871], [5.628, 10.089, 18.337], [1.497, 6.952, 18.692], [1.55, 1.836, 23.87], [10.49, 8.887, 20.194], [6.616, 2.22, 18.331], [10.456, 5.529, 16.563], [3.996, 5.331, 23.813], [9.242, 1.827, 23.814], [1.249, 8.915, 18.098], [1.507, 5.092, 17.754], [5.394, 6.551, 14.822], [3.099, 5.538, 16.458], [2.675, 10.597, 15.721], [5.513, 3.982, 15.188], [7.756, 1.079, 17.002], [7.8, 3.778, 18.43], [7.922, 8.989, 19.686], [4.116, 3.213, 16.322], [9.413, 4.708, 15.094], [10.488, 0.221, 18.196], [2.315, 8.354, 16.374], [0.668, 10.539, 15.496], [2.91, 1.967, 15.302], [5.26, 1.531, 16.664], [8.322, 7.309, 12.62], [8.4, 7.527, 16.343], [2.61, 0.257, 17.762], [0.972, 7.16, 14.783], [9.484, 2.79, 15.506]]}, "run_times": ["melt and quench of 2 cells with the learned potential PET-MAD, 64 runs (165 atoms): 2,110 to 6,546 s each on 4 vCPUs (AMD EPYC, Intel Xeon).", "r²SCAN relaxation, 128 runs (165 atoms): 109 to 1,124 s each on 16 vCPUs (AMD EPYC, Intel Xeon).", "HSE06 single point, 4 runs (165 atoms): 453 to 757 s each on 16 vCPUs (AMD EPYC)."]}